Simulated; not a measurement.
{"formula": "Pd3AuZn6", "space_group": "P2_1/m", "property": "Mössbauer parameters", "of": {"nucleus": "197Au"}, "method": {"name": "r²SCAN", "program": "dft", "known_error": "Those of linear gold(I) were 11 to 38% too small, and those of square-planar gold(III) up to 1.9 mm/s off, most of all where the measured one is near zero."}, "notes": ["Spin–orbit coupling is left out, which can move the gradients at and beside Au. In our tests it moved some heavy elements' by next to nothing, and Bi's in Bi₂Se₃ by over half."], "values": {"sites": {"Au": {"isomer_shift_mm_per_s": null, "quadrupole_splitting_mm_per_s": -0.62, "Vzz_1e21_V_per_m2": -5.85, "asymmetry": 0.07, "Vzz_axis": "towards a neighbouring Pd"}}}, "structure": {"cell": {"a": 7.255, "b": 4.442, "c": 9.56, "beta": 111.41}, "sites": [["Pd", "2e", 0.0802, 0.25, 0.2156], ["Pd", "2e", 0.2988, 0.25, 0.0188], ["Pd", "2e", 0.6705, 0.25, 0.6287], ["Au", "2e", 0.8767, 0.25, 0.4231], ["Zn", "2e", 0.0766, 0.25, 0.7274], ["Zn", "2e", 0.2859, 0.25, 0.5134], ["Zn", "2e", 0.4799, 0.25, 0.32], ["Zn", "2e", 0.4984, 0.25, 0.8313], ["Zn", "2e", 0.6922, 0.25, 0.128], ["Zn", "2e", 0.8916, 0.25, 0.9255]], "relaxed_in": "r²SCAN", "starting_structure": "a calculated one from the Alexandria database"}, "ground_state": {"method": "r²SCAN", "program": "dft", "energy_above_hull_meV_per_atom": 27, "magnetic_order": "none"}, "notes_on_the_results": {"notes": ["The parameters are for atoms at rest. Velocities are for the γ ray of 77.3 keV. The splitting has the sign of eQVzz, for the ground level's tabulated quadrupole moment Q of +547 mb (Stone, IAEA, INDC(NDS)-0833, 2021).", "At Au the isomer shift comes out as +2.44 mm/s.", "At Au, a coarser mesh of k-points changes the quadrupole splitting by 0.06 mm/s.", "By Löwdin's projections in the DFT code, Au's d orbitals hold 9.77 electrons, and dxy + dx²−y² − (dxz + dyz)/2 − dz² is 0.00, with z along the axis of Vzz. These counts move charge from anions to cations, so they compare only between sites with like neighbours, and to about 0.03 electron. A positive imbalance makes Vzz more positive, but uneven p orbitals, which aren't counted, often outweigh it.", "The isomer shift is against a source in Pt, from the density at the nucleus by a straight line that is fitted to the measured shifts of 12 sites. It misses those by nearly a fifth of their range, so the shift isn't given as a value."]}, "run_times": {"this_property": ["r²SCAN single point with electric field gradients (20 atoms, 672 k-points): 50 s on 16 vCPUs (Intel Xeon).", "r²SCAN single point with electric field gradients on a coarser k-mesh as a check (20 atoms, 320 k-points): 83 s on 4 vCPUs (Intel Xeon).", "r²SCAN single point (20 atoms, 320 k-points): 90 s on 16 vCPUs (Intel Xeon).", "Together these used 43 vCPU-minutes."]}}